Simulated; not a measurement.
{"formula": "Ni3RhGe4", "space_group": "Pm", "property": "orbital make-up of the electronic states", "method": {"name": "r²SCAN, with Löwdin's projections of the states", "program": "our DFT code", "known_error": "In our tests on 61 crystals, our DFT code and VASP agreed within 0.05 eV on a centre and 1 point on a share nine times in ten, but another choice of orbitals often changes a share by 10 to 60% of itself, and typically moves a centre by 0.1 eV, or by 0.3 for an early metal's d and 0.7 for a metal's p."}, "notes": ["Our DFT code projects the states on free atoms' orbitals, made orthogonal by Löwdin's method, and our own script averages over energy, so counts and shares are approximate.", "A shell's centre is the mean energy of the middle 80% of its filled states, over all its element's atoms, and its marks are the means around their 10% and 90% points. Its count includes its share of the bonds, so a formally empty shell has one too.", "Energies are from the Fermi level, and states are counted down to −12 eV, or −17 for Ge 4s and Ge 4p. A shell may have gaps between its marks, so its centre is a mean and needn't be a level. Weight in a distant band can pull a mark far out, and the centre too.", "Densities of states are of both spins, and are converged to about 5%, except beside narrow peaks and in dips. Those at the Fermi level are averaged over about 0.1 eV, so beside a steep edge they take in its tail.", "The rest of the states lies in shells that aren't named, such as most elements' outer s, or in no orbital, as between the atoms. Most metals' empty p shells aren't projected on, so their neighbours' counts and shares take in part of that weight."], "structure": {"cell": {"a": 5.405, "b": 3.414, "c": 5.981, "beta": 90}, "sites": [["Ni", "1a", 0, 0, 0], ["Ni", "1a", 0.4945, 0, 0.8931], ["Ni", "1b", 0.5049, 0.5, 0.5072], ["Rh", "1b", 0.0038, 0.5, 0.3881], ["Ge", "1a", 0.3174, 0, 0.275], ["Ge", "1a", 0.8054, 0, 0.6251], ["Ge", "1b", 0.1924, 0.5, 0.7808], ["Ge", "1b", 0.69, 0.5, 0.1074]], "relaxed_in": "r²SCAN", "starting_structure": "a calculated one from the Open Quantum Materials Database"}, "values": {"filled_shells": {"Ni 3d": {"electrons_per_atom": 8.9, "centre_eV": -2.38, "lower_mark_eV": -4.0, "upper_mark_eV": -1.2}, "Rh 4d": {"electrons_per_atom": 8.4, "centre_eV": -3.16, "lower_mark_eV": -5.8, "upper_mark_eV": -1.2}, "Ge 4s": {"electrons_per_atom": 1.5, "centre_eV": -9.11, "lower_mark_eV": -11.7, "upper_mark_eV": -3.8}, "Ge 4p": {"electrons_per_atom": 2.8, "centre_eV": -4.0, "lower_mark_eV": -8.1, "upper_mark_eV": -1.2}}, "states_at_the_fermi_level_per_eV_per_atom": 0.27, "mean_states_per_eV_per_atom_in_ranges_from_the_fermi_level": {"−1.5 to 0 eV": 0.58, "−0.3 to 0 eV": 0.31, "0 to 0.3 eV": 0.27, "0 to 1.5 eV": 0.33}, "shares_at_the_fermi_level_percent": {"Ni 3d": 43, "Ge 4p": 31, "Rh 4d": 14, "Ge 4s": 8, "the rest": 4}, "states_at_the_fermi_level_per_eV_per_atom_of_its_element": {"Ni 3d": 0.31, "Rh 4d": 0.32, "Ge 4s": 0.046, "Ge 4p": 0.17}}, "ground_state": {"method": "r²SCAN", "program": "our DFT code", "energy_above_hull_meV_per_atom": 0, "magnetic_order": "none"}, "notes_on_the_results": {"notes": ["Within 1.5 eV of the Fermi level the density of states, per eV and atom and averaged over about 0.1 eV, is highest (1.48) at the lower end of that range. Within 1.5 eV of the Fermi level it is lowest (0.27) at +0.05 eV."]}, "run_times": {"this_property": ["Our DFT code, r²SCAN single point with density of states (8 atoms, 420 k-points, 2,508-point k-mesh for the density of states): 65 s on 16 vCPUs (AMD EPYC)."]}}